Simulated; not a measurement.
{"formula": "Na2Bi(CO3)(PO4)", "space_group": "P2_1/m", "property": "spin–orbit splittings at the band edges", "method": {"name": "r²SCAN with spin–orbit coupling", "program": "dft", "known_error": "In our tests on 11 semiconductors with no atom heavier than tellurium, r²SCAN's split-off energies were typically 5% under the measured ones (in Carrier and Wei, arXiv:cond-mat/0403409), while its gaps are usually too narrow, and its spin splittings have had only one test against measurement (Sakano et al., arXiv:1205.3005)."}, "notes": ["The bands, and so the gap, were made self-consistent with spin–orbit coupling, with no atom moved.", "The crystal has an inversion, which with time reversal keeps every level twofold, so no band's spins are split.", "Coordinates of k are in the reciprocal axes of the conventional cell.", "The remaining notes are on the crystal's structure and ground state.", "With spin–orbit coupling a gap in r²SCAN is usually too narrow, so it needn't be nearer the real one than the gap without."], "structure": {"cell": {"a": 5.303, "b": 6.898, "c": 9.351, "beta": 90.54}, "sites": [["Na", "4f", 0.2607, 0.012, 0.2087], ["Bi", "2e", 0.1958, 0.25, 0.6107], ["C", "2e", 0.2386, 0.25, 0.9035], ["P", "2e", 0.7375, 0.25, 0.3958], ["O", "2e", 0.0241, 0.25, 0.8314], ["O", "2e", 0.2484, 0.25, 0.0361], ["O", "2e", 0.4604, 0.25, 0.3536], ["O", "2e", 0.4392, 0.25, 0.8225], ["O", "2e", 0.7616, 0.25, 0.5636], ["O", "4f", 0.1187, 0.5712, 0.6608]], "relaxed_in": "r²SCAN", "starting_structure": "a calculated one from the Materials Project"}, "values": {"r²SCAN_gap_without_the_coupling_eV": 4.26, "r²SCAN_gap_with_the_coupling_eV": 3.6, "valence_top_at": "near k = (0.5, 0.48, 0)", "conduction_bottom_at": "near k = (0.5, 0.37, −0.5)", "valence_spin_splitting_meV": 0, "valence_spin_splitting_coefficient_α_eV_Å": 0, "conduction_spin_splitting_meV": 0, "conduction_spin_splitting_coefficient_α_eV_Å": 0}, "ground_state": {"method": "r²SCAN", "program": "dft", "energy_above_hull_meV_per_atom": 12, "magnetic_order": "none"}, "notes_on_the_results": {"notes": ["Without the coupling, neither edge is a threefold level that lies clear of the other bands, so no split-off energy is given.", "The remaining notes are on the crystal's structure and ground state.", "Without spin–orbit coupling, a wide gap in r²SCAN of an oxide of Bi is typically within about 10% of the measured edge of absorption."]}, "run_times": {"this_property": ["r²SCAN+SOC single point with band energies (24 atoms, 36 k-points, with a search for the band edges over many further k-points): 13 s on 16 vCPUs (AMD EPYC)."]}}